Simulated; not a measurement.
{"formula": "Mo2Ni9Zn", "space_group": "P4/mmm", "property": "plasma frequency and Fermi velocity", "method": {"name": "r²SCAN", "program": "The DFT code and BoltzTraP2 26.3.1", "known_error": "In our tests on 28 metals, its plasma frequencies missed the measured ones by 13% in the median and were mostly too high, most of all in the magnets Fe and FeSn, at 1.7 and 2.6 times the measured."}, "notes": ["BoltzTraP2 interpolated the bands from 355 irreducible k-points. The sums over the Fermi surface are at 300 K, without spin–orbit coupling. The plasma frequency is Drude's, unscreened. All electrons are taken to have one mean free path λ, which isn't calculated. Correlations that make electrons heavier are left out.", "These are the figures of the magnetic order that is given, and can change much with that order."], "caution": "The crystal's structure or ground state is in some doubt; see the notes after the results.", "structure": {"cell": {"a": 3.573, "c": 10.723}, "sites": [["Mo", "2g", 0, 0, 0.3266], ["Ni", "1c", 0.5, 0.5, 0], ["Ni", "2e", 0, 0.5, 0.5], ["Ni", "2h", 0.5, 0.5, 0.3326], ["Ni", "4i", 0, 0.5, 0.1655], ["Zn", "1a", 0, 0, 0]], "relaxed_in": "r²SCAN", "starting_structure": "a calculated one from the Alexandria database"}, "values": {"plasma_frequency_eV": 2.52, "rms_fermi_velocity_1e5_m_per_s": 1.68, "resistivity_times_mean_free_path_1e-16_ohm_m2": 15.9, "lowest_plasma_frequency_eV": 2.04, "highest_plasma_frequency_eV": 2.73, "resistivity_times_mean_free_path_along_best_axis_1e-16_ohm_m2": 13.3, "resistivity_times_mean_free_path_along_worst_axis_1e-16_ohm_m2": 25.6, "spin_polarisation_of_current_percent": 24}, "ground_state": {"method": "r²SCAN", "program": "dft", "energy_above_hull_meV_per_atom": 68, "magnetic_order": "ferromagnetic", "kind_of_order_is_decided_in_this_method": false}, "notes_on_the_results": {"notes": ["The plasma frequency is 2.73 eV in the ab plane and 2.04 along c, with a root mean square of 2.52.", "The resistivity times λ is 13.3 × 10⁻¹⁶ Ω m² in the ab plane and 25.6 along c, with a harmonic mean of 15.9.", "The mean plasma frequency is 1.99 eV for the majority spin and 1.56 eV for the minority spin, which add in squares. In these sums the two spins have 0.90 and 0.09 states per eV and atom, with root-mean-square velocities of 1.39 and 3.48 × 10⁵ m/s. With one relaxation time, the current's spin polarisation is 24%, in favour of the majority spin.", "The remaining notes are on the crystal's structure and ground state.", "The magnetic order is undecided, since the lowest states are too close to rank with confidence. DFT often gives a metal weak moments that the real one lacks, so this one's may not be real."]}, "run_times": {"this_property": ["r²SCAN single point with band energies, 5 runs (12 atoms, 784 k-points, spin-polarised): from 11 s (bands at 60 k-points) to 46 s (bands at 355 k-points) on 16 vCPUs, summing to 2.3 min.", "BoltzTraP2, band interpolation and Boltzmann transport, 3 runs (12 atoms, 25 bands): from 12 s (60 irreducible k-points) to 12 s (355 irreducible k-points) on 4 vCPUs (Intel Xeon), summing to 36 s.", "Together these used 40 vCPU-minutes."]}}